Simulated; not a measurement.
{"formula": "GaAs", "space_group": "F-43m", "property": "relaxed structure and ground state", "method": {"name": "vdW-DF2", "program": "VASP 6.6.1", "in_general": "The crystal is relaxed with density functional theory in VASP, a plane-wave PAW code, using vdW-DF2, a nonlocal van der Waals functional, with spin. DFT starts from a learned potential's guess (PET-MAD or PET-OMat) where that lies near the starting structure, and from the starting structure too where the guess goes far. A few collinear magnetic orders are tried wherever a moment survives, and the relaxation keeps the starting symmetry unless such an order lowers it. All this is at 0 K, for perfectly ordered crystals, without zero-point energy, spin–orbit coupling or a Hubbard U. VASP gives the energies, forces and stresses, and our own optimiser moves the atoms and the cell, with the stress corrected for the finite cutoff."}, "values": {"volume_Å3_per_atom": 26.04, "density_g_per_cm3": 4.61, "formation_energy_eV_per_atom": -0.33, "band_gap_eV": 0.0, "magnetic_order": "none"}, "structure": {"cell": {"a": 5.928}, "sites": [["Ga", "4a", 0, 0, 0], ["As", "4c", 0.25, 0.25, 0.25]], "relaxed_in": "vdW-DF2", "starting_structure": "a measured one from the Crystallography Open Database", "before_relaxation": {"space_group": "F-43m", "cell": {"a": 5.654}, "sites": [["Ga", "4a", 0, 0, 0], ["As", "4c", 0.25, 0.25, 0.25]]}}, "measured": ["Measured at an unlisted temperature: a = 5.654 Å (Wyckoff, Crystal Structures, volume 1, 1963; COD 9008845). The relaxed volume is 15.2% larger."], "notes_on_the_results": {"notes": ["Relaxed GaAs: space group F-43m, 2 atoms in the primitive cell, 26.04 Å³ per atom, 4.61 g/cm³", "Neighbours: Ga has 4 As at 2.57 Å [GaAs₄ tetrahedron]. As has 4 Ga at 2.57 Å.", "Formation energy: −0.330 eV per atom, from α-Ga (space group Cmce) and grey As (space group R-3m).", "Magnetism: no moments survive from a start with parallel spins.", "Band gap (vdW-DF2): none, or under 0.05 eV, as the valence and conduction bands touch or nearly do. The density of states at the Fermi level, averaged over about 0.1 eV, is under 0.02 per eV per atom."]}, "run_times": {"this_calculation": ["VASP, vdW-DF2 single point (2 atoms, 5×5×5 k-mesh, spin-polarised, light settings): 10 s on 16 vCPUs (AMD EPYC).", "The learned potential PET-OMat, finite-difference Hessian to precondition DFT's relaxation, 2 runs (2 atoms): 10 s each on 4 vCPUs (AMD EPYC).", "VASP, vdW-DF2 relaxation, 2 runs (2 atoms, 3 steps): 45 s (1,024 k-points) and 89 s (13×13×13 k-mesh) on 16 vCPUs (AMD EPYC).", "VASP, vdW-DF2 single point with band energies (2 atoms, 1,024 k-points, bands at 258 k-points): 30 s on 16 vCPUs (AMD EPYC).", "Together these used 48 vCPU-minutes."]}}